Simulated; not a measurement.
{"formula": "TiTa5Nb2", "space_group": "I4/mmm", "property": "relaxed structure and formation energy", "method": {"name": "r²SCAN", "program": "dft", "known_error": "On alloys and other crystals with few anions or none in our tests, it missed measured formation enthalpies by 0.05 eV per atom and volumes by 1.5% on average. Its competing phases and elements may have used any of our builds. Put on one zero, their energies agreed within 0.13 meV per atom in nine of ten, but about one magnetic run in fifty ended in another state."}, "notes": ["A learned potential took the relaxation's first steps, and DFT finished it. No distortion of lower symmetry was looked for, except any that an order of spins or orbitals brings, so the crystal may be unstable against one.", "The values with spin–orbit coupling rest on a further run, with no atom moved. All the others leave it out.", "The hull is built from a list of measured and predicted phases of these elements, in the same method. Most of those were relaxed by a learned potential and then loosely by DFT, which in a few left the potential's cell as it was.", "In our tests the cohesive energies of 22 transition metals missed by 0.4 eV per atom on average, and a compound carries its elements' errors in proportion.", "The states at the Fermi level are averaged over about 0.1 eV.", "A label such as Ta1 counts that element's sites, in the structure's order.", "The formation energy is relative to ω-Ti (lower in r²SCAN than its usual form), bcc Ta and bcc Nb.", "Our list of phases has no other structure of this formula, so none was compared."], "values": {"formation_energy_eV_per_atom": 0.025, "energy_above_hull_meV_per_atom": 31, "cohesive_energy_eV_per_atom": 7.14, "band_gap_eV": 0.0, "states_at_fermi_level_per_eV_per_atom": 1.38, "unenhanced_sommerfeld_coefficient_mJ_per_K2_per_mol_of_atoms": 3.24, "density_g_per_cm3": 13.2, "volume_Å3_per_atom": 17.9, "magnetic_order": "none", "formation_energy_with_spin_orbit_eV_per_atom": 0.017, "band_gap_with_spin_orbit_eV": 0.0, "states_at_fermi_level_with_spin_orbit_per_eV_per_atom": 1.4, "dimensions_of_bonding": 3, "is_polar": false, "nearest_neighbours_Å": {"Ta–Nb": 2.85, "Ta–Ta": 2.85, "Ti–Ta": 2.85}, "neighbours": {"Ti": "10 Ta (8 at 2.85 and 2 at 3.29 Å) and 4 Nb at 3.30 Å", "Ta1": "8 Ta at 2.85 Å, 2 Ti at 3.29 Å and 4 Nb at 3.30 Å", "Ta2": "2 Ti at 2.85 Å, 8 Ta (2 at 2.85, 2 at 3.29 and 4 at 3.30 Å) and 4 Nb at 2.85 Å", "Nb": "10 Ta (8 at 2.85 and 2 at 3.30 Å), 2 Nb at 3.29 Å and 2 Ti at 3.30 Å"}, "lowest_mixture_of_other_formulas": [{"formula": "Ta", "space_group": "P-42_1m", "share_of_atoms": 0.458, "formation_energy_eV_per_atom": -0.01, "lies_below_the_elements_reference": true, "structure_is_from": "the Materials Project"}, {"formula": "Ta2Nb3", "space_group": "C2/m", "share_of_atoms": 0.417, "formation_energy_eV_per_atom": -0.005, "structure_is_by_analogy": true}, {"formula": "Ti", "share_of_atoms": 0.125}], "energy_above_that_mixture_meV_per_atom": 31}, "structure": {"cell": {"a": 6.595, "c": 6.584}, "sites": [["Ti", "2a", 0, 0, 0], ["Ta", "2b", 0, 0, 0.5], ["Ta", "8f", 0.25, 0.25, 0.25], ["Nb", "4c", 0, 0.5, 0]], "relaxed_in": "r²SCAN", "before_relaxation": {"source": "a calculated one from the Alexandria database", "space_group": "I4/mmm", "cell": {"a": 6.627, "c": 6.617}, "sites": [["Ti", "2a", 0, 0, 0], ["Ta", "2b", 0, 0, 0.5], ["Ta", "8f", 0.25, 0.25, 0.25], ["Nb", "4c", 0, 0.5, 0]]}}, "notes_on_the_results": {"notes": ["The relaxed crystal is itself among the listed phases, one from Alexandria.", "Weak moments appear on a coarse mesh of k-points, but not on the finest."]}, "run_times": {"relaxation_and_ground_state": ["The learned potential PET-MAD, first guess at the structure, which DFT may not use (8 atoms): 14 s on 4 vCPUs (Intel Xeon).", "r²SCAN single point, 10 runs: from 7 s (8 atoms, 6×6×6 k-mesh, light settings) to 53 s (8 atoms, 9×9×9 k-mesh, spin-polarised) on 4 vCPUs (AMD EPYC), summing to 4.8 min.", "r²SCAN single point, 7 runs (spin-polarised): from 14 s (16 atoms, 108 k-points, light settings) to 99 s (32 atoms, 192 k-points) on 16 vCPUs (AMD EPYC), summing to 7.2 min.", "r²SCAN relaxation, 5 runs (4 steps): from 10 s (8 atoms, 768 k-points) to 45 s (16 atoms, 128 k-points, spin-polarised) on 16 vCPUs (AMD EPYC), summing to 2.2 min.", "r²SCAN single point (32 atoms, 4×4×4 k-mesh, spin-polarised, light settings): 58 s on 16 vCPUs (AMD EPYC).", "r²SCAN single point with band energies (8 atoms, 7×7×7 k-mesh, bands at 149 k-points): 20 s on 4 vCPUs (AMD EPYC).", "r²SCAN single point with density of states (8 atoms, 5×5×5 k-mesh, 10×10×10 k-mesh for the density of states): 13 s on 4 vCPUs (AMD EPYC).", "r²SCAN+SOC single point with density of states (8 atoms, 5×5×5 k-mesh, 10×10×10 k-mesh for the density of states): 12 s on 16 vCPUs (AMD EPYC).", "Together these used 3.2 vCPU-hours."]}}